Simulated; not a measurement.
{"material": "amorphous SiO₂/largely crystalline HfO₂ with an oxide layer of Ti, at 3.6×10¹⁴ cations/cm²", "family": "thinner and thicker dipole layers between amorphous silica and largely crystalline hafnia", "design": {"dopant": "Ti", "codopant": null, "share": 50, "cations": 4}, "added_cations_1e14_per_cm2": {"Ti": 3.63}, "method": "Learned potentials made this structure. NEP89 quenched the two films, and PET-MAD relaxed them, and then, with every mass set to 25 u, melted the middle of the stack at 5000 K, held it at 3200 K for 4.5 ps, cooled it to 1400 K in 9 ps and then to 100 K, and relaxed it. r²SCAN at 500 eV (PAW, Γ point, dipole correction) then relaxed it for up to 12 steps, towards 0.12 eV/Å. Atoms tagged 0 stayed where the potentials put them, and those tagged 2 moved as one body. The undoped stacks' and crystalline oxides' values were calculated beforehand in the DFT code, with the same PAW files. A threshold shift is the vacuum step of a blank, which is the same stack with a layer of HfO₂, less this stack's. The blank's layer has as many cations as this one. What HSE06 adds to the blank is taken from a blank with eight. No cell was tested for whether bonds still join the silica to the hafnia.", "check_against_measurements": "At this dose the method failed its check. With La, Al and Y, mean shifts from the blank were 0.165 V off, where predicting no shift gives 0.166, though the three came out in the measured order. From the stack with no layer, which wasn't the check's zero, they were 0.05 V off. The measured values were interpolated or scaled from other doses, and the other elements and quantities are unchecked at this one. Measured with Ti alone, in other stacks: about +0.25 V for 1 nm of its oxide (Maeng et al., Applied Physics Letters 96, 082905, 2010).", "limits": "There is no silicon channel, gate metal or fixed charge, and the layer was put at the interface by hand. The potentials have no explicit long-range electrostatics. PET-MAD's energies favour large dipoles more than r²SCAN's do, so it probably exaggerates differences between layers. The slab's free faces can set its gap. The melt's height is fixed by an assumed volume for each oxide, which the added thickness mostly repeats.", "note": "This is one small glass. Its step scatters from glass to glass by 0.6 to 1.2 V, depending on the layer, so only the mean of many is a prediction. A state's shares are as the DFT code divides it among the atoms, and another division would give other shares.", "zero_of_the_shifts": "The blank only adds HfO₂ to HfO₂, which should shift nothing, yet its vacuum step lies 0.21 ± 0.05 V from that of the stack with no layer, for an unknown cause. So the zero of these shifts is unsure by about that much, and those from the blank were mostly more negative than the measured ones. This layer's mean shift is negative from the blank and positive from the stack with no layer, so the calculation doesn't show which way it moves a threshold.", "threshold_shift_of_all_cells_V": {"mean": -0.083, "standard_error": 0.065, "cells": 126, "mean_from_the_stack_with_no_layer": 0.122}, "r2SCAN": {"vacuum_step_hafnia_less_silica_eV": -1.431, "slab_gap_eV": 2.876, "highest_filled_state_shares": {"O": 0.95, "Si": 0.01, "Hf": 0.03, "Ti": 0.01}, "lowest_empty_state_shares": {"O": 0.2, "Si": 0.0, "Hf": 0.05, "Ti": 0.75}, "threshold_shift_V": -0.56, "largest_force_left_eV_per_angstrom": 0.058, "dopants": {"Ti": {"effective_coordination_number": 4.15, "oxygen_bond_angstrom": 1.853, "share_of_its_oxygens_on_Si": 0.47, "share_of_its_oxygens_on_Hf": 0.65}}, "Si_O_Si_bridges": 40, "oxygens_on_one_Si": 17, "O_O_bonds": 0}, "structure_from_the_learned_potentials": {"cell_angstrom": [10.5, 10.5, 28.0], "elements": "O O O Si O Si O Si O O O Si Si O Si O Si O O Si O O O Si Si O O O Si Si O Si O Si O Si O Si O Si O O Si O Si O O O O Si O O O O O O O O O O Si O Si O Si O O O O O Si O Hf Hf O Hf O O O O O O Hf O Hf Hf O Hf O Hf O O O O O Hf Hf Hf O O Hf O Hf O O O O Hf Hf O O O Hf O O O Hf O O Hf O O O Hf O O O O O O Hf O Hf O O O Hf O O Hf O O Hf O Ti O Ti O O O Ti O Ti O O O", "tags": "111010011010001111101001000000111001010101100100101101010011110010001110222112122122121111221112111212121121212122121122212221212111212212121221111111111111", "positions_angstrom": [[2.591, 5.852, 10.168], [4.537, 3.554, 12.265], [4.834, 0.219, 10.054], [3.048, 6.274, 8.651], [6.054, 6.033, 10.172], [3.704, 4.766, 6.186], [3.866, 1.414, 7.696], [4.047, 10.354, 13.338], [0.718, 7.444, 11.142], [5.513, 8.206, 5.571], [8.466, 6.816, 11.327], [8.765, 9.824, 6.504], [5.03, 0.634, 8.513], [2.208, 0.648, 5.748], [1.367, 6.302, 14.229], [5.033, 9.399, 12.318], [5.664, 7.272, 9.205], [7.331, 10.304, 11.265], [8.559, 1.639, 9.994], [8.962, 6.721, 6.695], [2.301, 6.542, 12.882], [8.94, 5.704, 7.975], [10.147, 10.12, 5.66], [1.634, 6.109, 11.443], [7.987, 1.631, 8.491], [7.657, 6.452, 5.725], [0.04, 3.918, 9.132], [5.44, 9.821, 7.622], [5.764, 9.775, 6.015], [8.961, 4.293, 8.771], [1.326, 7.598, 15.28], [5.831, 9.77, 10.956], [0.887, 1.534, 8.954], [3.611, 1.467, 6.096], [2.461, 5.691, 5.583], [5.736, 6.149, 15.819], [8.666, 0.412, 7.694], [0.545, 3.413, 12.606], [1.766, 6.825, 7.83], [0.866, 10.461, 9.244], [6.324, 6.992, 7.769], [8.121, 4.475, 10.131], [3.228, 2.633, 11.994], [6.371, 1.542, 8.563], [6.106, 6.777, 6.163], [10.004, 3.324, 13.777], [8.414, 3.063, 7.841], [5.112, 5.533, 5.76], [2.029, 9.875, 10.193], [1.471, 6.856, 6.221], [6.197, 8.528, 10.009], [10.118, 10.142, 10.452], [4.819, 0.511, 5.42], [0.713, 4.829, 11.755], [8.879, 8.308, 7.1], [6.929, 5.064, 12.452], [3.632, 4.993, 7.807], [3.628, 3.132, 5.774], [7.164, 5.856, 16.485], [0.185, 2.442, 11.334], [8.786, 0.55, 11.168], [9.097, 0.949, 12.658], [1.202, 9.896, 6.166], [1.726, 8.403, 5.686], [7.403, 5.638, 11.012], [1.096, 9.805, 7.77], [4.09, 7.516, 8.85], [7.354, 10.024, 5.687], [2.054, 2.988, 13.057], [2.538, 2.891, 10.485], [0.943, 2.811, 9.953], [10.402, 6.494, 5.953], [4.049, 9.453, 22.147], [9.306, 9.448, 22.159], [5.196, 0.7, 22.581], [0.424, 7.403, 17.288], [9.136, 2.37, 16.601], [0.27, 2.448, 20.762], [0.327, 0.754, 15.203], [5.522, 5.952, 20.762], [5.192, 4.203, 22.576], [1.992, 5.909, 17.264], [4.045, 5.949, 22.146], [8.052, 2.448, 20.576], [5.042, 0.83, 16.283], [1.387, 0.7, 21.044], [7.195, 4.148, 18.865], [7.92, 5.953, 18.315], [0.043, 9.071, 13.14], [3.326, 6.366, 18.574], [0.273, 9.45, 20.763], [8.047, 5.952, 20.575], [1.573, 0.685, 18.961], [5.492, 0.176, 14.316], [3.458, 4.214, 18.477], [1.382, 7.699, 21.04], [1.421, 9.666, 14.791], [2.967, 2.251, 18.395], [6.987, 7.673, 18.936], [2.756, 0.705, 22.519], [6.837, 9.215, 14.81], [10.449, 7.694, 22.574], [0.195, 1.102, 17.203], [5.192, 7.7, 22.577], [3.739, 1.16, 12.418], [6.723, 0.696, 19.004], [8.01, 0.7, 22.537], [3.284, 4.463, 16.262], [4.046, 2.449, 22.148], [1.337, 2.73, 17.457], [2.795, 5.946, 20.557], [9.154, 0.589, 18.384], [1.383, 4.198, 21.041], [2.801, 9.461, 20.559], [3.904, 0.42, 17.956], [5.527, 9.453, 20.767], [7.771, 2.256, 18.175], [3.283, 10.461, 14.91], [2.752, 4.201, 22.515], [9.304, 2.446, 22.158], [0.267, 5.947, 20.758], [9.812, 5.908, 17.924], [8.007, 7.7, 22.532], [6.637, 4.2, 21.058], [10.449, 4.197, 22.576], [1.444, 9.56, 16.957], [2.799, 2.448, 20.558], [8.233, 0.024, 15.128], [2.753, 7.702, 22.509], [3.976, 8.26, 18.341], [7.751, 9.501, 18.317], [9.242, 8.482, 17.408], [9.301, 5.946, 22.157], [6.392, 2.105, 16.799], [8.006, 4.199, 22.532], [8.056, 9.458, 20.576], [8.818, 1.81, 14.485], [10.453, 0.697, 22.579], [2.536, 9.46, 12.932], [6.641, 0.701, 21.061], [1.561, 7.769, 18.944], [5.526, 2.45, 20.768], [6.636, 7.701, 21.059], [1.976, 4.984, 14.892], [2.724, 9.514, 18.476], [3.77, 2.519, 16.405], [1.21, 9.135, 11.664], [8.052, 8.007, 13.772], [6.347, 9.703, 16.778], [5.658, 7.541, 15.079], [5.921, 3.949, 13.407], [5.105, 4.854, 14.923], [9.369, 7.492, 12.8], [7.027, 2.714, 13.996], [10.298, 6.271, 13.789], [4.588, 5.95, 16.989]]}, "structure_after_r2SCAN": {"cell_angstrom": [10.5, 10.5, 28.0], "elements": "O O O Si O Si O Si O O O Si Si O Si O Si O O Si O O O Si Si O O O Si Si O Si O Si O Si O Si O Si O O Si O Si O O O O Si O O O O O O O O O O Si O Si O Si O O O O O Si O Hf Hf O Hf O O O O O O Hf O Hf Hf O Hf O Hf O O O O O Hf Hf Hf O O Hf O Hf O O O O Hf Hf O O O Hf O O O Hf O O Hf O O O Hf O O O O O O Hf O Hf O O O Hf O O Hf O O Hf O Ti O Ti O O O Ti O Ti O O O", "tags": "111010011010001111101001000000111001010101100100101101010011110010001110222112122122121111221112111212121121212122121122212221212111212212121221111111111111", "positions_angstrom": [[2.558, 5.84, 10.144], [4.483, 3.619, 12.124], [4.814, 0.194, 10.043], [3.048, 6.274, 8.651], [5.965, 5.939, 10.089], [3.704, 4.766, 6.186], [3.866, 1.414, 7.696], [3.874, 10.507, 13.257], [0.494, 7.425, 10.709], [5.513, 8.206, 5.571], [8.312, 6.908, 11.092], [8.765, 9.824, 6.504], [5.03, 0.634, 8.513], [2.208, 0.648, 5.748], [1.055, 6.562, 13.973], [5.065, 9.521, 12.386], [5.645, 7.245, 9.196], [7.33, 10.278, 11.177], [8.549, 1.69, 9.986], [8.962, 6.721, 6.695], [1.93, 6.983, 12.587], [8.94, 5.704, 7.975], [10.147, 10.12, 5.66], [1.399, 6.169, 11.205], [7.987, 1.631, 8.491], [7.657, 6.452, 5.725], [0.04, 3.918, 9.132], [5.44, 9.821, 7.622], [5.764, 9.775, 6.015], [8.961, 4.293, 8.771], [1.0, 7.801, 15.063], [5.813, 9.769, 10.951], [0.874, 1.508, 8.95], [3.611, 1.467, 6.096], [2.461, 5.691, 5.583], [5.412, 6.382, 15.551], [8.666, 0.412, 7.694], [0.5, 3.464, 12.569], [1.766, 6.825, 7.83], [0.811, 10.434, 9.242], [6.324, 6.992, 7.769], [8.111, 4.458, 10.129], [3.157, 2.725, 11.888], [6.371, 1.542, 8.563], [6.106, 6.777, 6.163], [9.91, 3.408, 13.694], [8.414, 3.063, 7.841], [5.112, 5.533, 5.76], [1.973, 9.848, 10.209], [1.471, 6.856, 6.221], [6.125, 8.461, 10.088], [10.022, 10.119, 10.32], [4.819, 0.511, 5.42], [0.628, 4.891, 11.739], [8.879, 8.308, 7.1], [6.899, 5.178, 12.407], [3.632, 4.993, 7.807], [3.628, 3.132, 5.774], [6.844, 6.124, 16.215], [0.202, 2.45, 11.32], [8.78, 0.533, 11.081], [9.044, 0.978, 12.564], [1.202, 9.896, 6.166], [1.726, 8.403, 5.686], [7.332, 5.638, 10.921], [1.096, 9.805, 7.77], [4.09, 7.516, 8.85], [7.354, 10.024, 5.687], [2.03, 3.096, 13.006], [2.499, 2.982, 10.391], [0.922, 2.794, 9.917], [10.402, 6.494, 5.953], [3.612, 9.676, 21.85], [8.868, 9.671, 21.863], [4.758, 0.922, 22.284], [0.042, 7.512, 17.028], [8.829, 2.559, 16.388], [-0.168, 2.67, 20.466], [0.061, 0.914, 15.002], [5.084, 6.174, 20.466], [4.754, 4.425, 22.28], [1.644, 6.064, 16.953], [3.608, 6.172, 21.85], [7.614, 2.671, 20.28], [4.755, 1.02, 16.154], [0.949, 0.922, 20.748], [6.817, 4.391, 18.57], [7.58, 6.198, 18.048], [-0.033, 9.11, 12.892], [2.945, 6.554, 18.285], [-0.165, 9.672, 20.467], [7.609, 6.174, 20.279], [1.169, 0.907, 18.683], [5.239, 0.515, 14.19], [3.154, 4.437, 18.189], [0.944, 7.921, 20.744], [1.208, 9.862, 14.626], [2.595, 2.49, 18.122], [6.562, 7.886, 18.666], [2.318, 0.927, 22.223], [6.516, 9.43, 14.497], [10.011, 7.917, 22.278], [-0.151, 1.293, 16.996], [4.754, 7.923, 22.281], [3.567, 1.211, 12.222], [6.315, 0.916, 18.692], [7.572, 0.923, 22.241], [3.002, 4.663, 15.96], [3.609, 2.672, 21.852], [0.976, 2.955, 17.193], [2.357, 6.169, 20.261], [8.78, 0.757, 18.132], [0.945, 4.42, 20.745], [2.363, 9.683, 20.263], [3.532, 0.642, 17.781], [5.089, 9.675, 20.471], [7.418, 2.484, 17.913], [3.049, 10.679, 14.814], [2.314, 4.424, 22.219], [8.866, 2.668, 21.862], [-0.171, 6.17, 20.462], [9.479, 6.002, 17.671], [7.569, 7.923, 22.236], [6.2, 4.423, 20.762], [10.011, 4.419, 22.28], [1.096, 9.739, 16.728], [2.362, 2.67, 20.262], [7.956, 0.149, 14.968], [2.315, 7.924, 22.213], [3.586, 8.46, 18.071], [7.369, 9.691, 18.044], [8.844, 8.554, 17.222], [8.863, 6.169, 21.861], [6.081, 2.373, 16.519], [7.568, 4.422, 22.236], [7.618, 9.68, 20.28], [8.641, 1.914, 14.307], [10.015, 0.92, 22.283], [2.506, 9.501, 12.899], [6.204, 0.924, 20.765], [1.161, 7.938, 18.657], [5.088, 2.673, 20.472], [6.199, 7.924, 20.762], [1.799, 5.27, 14.511], [2.354, 9.719, 18.221], [3.453, 2.728, 16.181], [1.274, 8.904, 11.601], [7.8, 8.227, 13.499], [6.0, 9.856, 16.5], [5.337, 7.755, 14.768], [5.804, 4.077, 13.289], [4.858, 5.028, 14.702], [9.112, 7.672, 12.558], [6.871, 2.8, 13.803], [9.99, 6.433, 13.575], [4.237, 6.207, 16.695]]}, "run_times": ["melt and quench of 2 cells with the learned potential PET-MAD, 64 runs (156 atoms): 2,020 to 5,730 s each on 4 vCPUs (AMD EPYC, Intel Xeon).", "r²SCAN relaxation, 128 runs (156 atoms): 102 to 724 s each on 16 vCPUs (AMD EPYC, Intel Xeon).", "HSE06 single point, 4 runs (156 atoms): 364 to 575 s each on 16 vCPUs (AMD EPYC)."]}